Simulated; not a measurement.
{"formula": "CuB2O4", "space_group": "I-42d", "property": "surface energy and band edges", "of": {"face": "(3 0 1)", "terminations": ["O (out of BO2), with B (out of BO2) at 0.74 Å, half a plane of O at 0.88 Å and CuBO2 at 1.14 Å beneath it as cut", "half a plane of O, with 2 O (out of BO2) at 0.15 Å, CuB3O2 at 0.49 Å, BO (out of BO2) at 0.86 Å, 2 O at 1.00 Å and CuBO2 at 1.29 Å beneath it as cut"]}, "method": {"name": "r²SCAN on a slab", "program": "dft"}, "notes": ["The cut isn't flat, but goes round some atoms.", "The slab's two sides differ, so its energy and stress are their means, and any pair of numbers is in the order of the terminations.", "The slab is bare and stoichiometric. A learned potential (PET-OMat) chose its cut.", "The remaining notes are on the crystal's structure and ground state.", "r²SCAN can choose the wrong magnetic order, or give one to a crystal that really has none."], "caution": "Some of these results are doubtful; see the notes after them.", "values": {"mean_surface_energy_J_per_m2": null, "ionisation_energy_eV": null, "electron_affinity_eV": null}, "structure": {"cell": {"a": 11.483, "c": 5.626}, "sites": [["Cu", "4a", 0, 0, 0], ["Cu", "8d", 0.4182, 0.25, 0.125], ["B", "8d", 0.9995, 0.25, 0.125], ["B", "16e", 0.1477, 0.6851, 0.4473], ["O", "8d", 0.2528, 0.25, 0.125], ["O", "8d", 0.5837, 0.25, 0.125], ["O", "16e", 0.0697, 0.6588, 0.2448], ["O", "16e", 0.074, 0.1879, 0.2979]], "relaxed_in": "r²SCAN", "starting_structure": "a measured one from the Crystallography Open Database", "slab": {"atoms": 252, "thickness_A": 19.0, "surface_cell": {"a": 11.48, "b": 11.71, "gamma": 60.6}}}, "ground_state": {"method": "r²SCAN", "program": "dft", "energy_above_hull_meV_per_atom": 0, "magnetic_order": "ferrimagnetic", "kind_of_order_is_decided_in_this_method": false}, "notes_on_the_results": {"notes": ["As cut, the slab has an electric field inside, from a polar cut or from charge that passes between its sides, and it wasn't relaxed. Another termination of this face needn't have one. Such a field tilts a slab's levels, and makes its energy depend on its thickness. So its figures are unreliable, and none is given as a value.", "The cut breaks 8.5 B–O (1.47 to 1.48 Å) and 4.3 Cu–O (1.90 to 1.99 Å) bonds per nm², besides 1.7 Cu–O (2.86 Å) contacts, for the two new faces together.", "The remaining notes are on the crystal's structure and ground state.", "The magnetic order is undecided, since the lowest states are too close to rank with confidence.", "The gap depends on the order: in r²SCAN and on the same k-points, another state, with opposed spins and no net moment, has a gap that is 0.13 eV wider.", "Without a U, the gap in r²SCAN of a compound with moments on an open d shell can be several times too narrow."], "on_the_method": {"known_error": "None applies, since it gives no value."}}, "run_times": {"this_property": ["The learned potential PET-OMat, first guess at the structure, which DFT may not use (42 atoms): 15 s on 4 vCPUs (AMD EPYC).", "The learned potential PET-OMat, screening and relaxations of candidate slabs, 9 runs: from 9 s (at most 96 atoms) to 9.4 min (at most 200 atoms, 8 faces) on 16 vCPUs (AMD EPYC), summing to 29 min.", "r²SCAN single point, 20 runs (spin-polarised): from 24 s (42 atoms, 32 k-points) to 8.1 min (210 atoms, 8 k-points, cell with vacuum) on 16 vCPUs (AMD EPYC), summing to 72 min.", "r²SCAN single point, 5 runs (spin-polarised, cell with vacuum): from 11 min to 27 min (both of those: 252 atoms, 25 k-points) on 32 vCPUs, summing to 76 min.", "r²SCAN relaxation in a fixed cell, 2 runs (spin-polarised, cell with vacuum, 5 steps): 56 s (84 atoms, 6 k-points) and 2.8 min (126 atoms, 12 k-points) on 16 vCPUs (AMD EPYC).", "r²SCAN single point with band energies, 2 runs (spin-polarised): 13 s (42 atoms, 24 k-points, bands at 1 k-point) and 6.4 min (126 atoms, 20 k-points, bands at 29 k-points, cell with vacuum) on 16 vCPUs (AMD EPYC).", "HSE06 single point with band energies (42 atoms, 24 k-points, bands at 3 k-points, spin-polarised): 3.0 min on 16 vCPUs (AMD EPYC).", "HSE06 single point (84 atoms, 6 k-points, spin-polarised, cell with vacuum): 4.2 min on 16 vCPUs (AMD EPYC).", "Together these used 72 vCPU-hours.", "These runs were for 7 cuts of its faces together."]}}